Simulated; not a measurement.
{"formula": "La4As2O4S5", "space_group": "P1", "property": "Seebeck coefficient against doping and temperature", "of": {"carriers": "electrons"}, "method": {"name": "Boltzmann equation at a constant relaxation time, on r²SCAN's bands with spin–orbit coupling", "program": "The DFT code and BoltzTraP2 26.3.1", "known_error": "In our only tests with gaps over 1 eV in r²SCAN, on three oxides and TiCoSb, whose gaps reach 2.2 eV, it fell short of all 14 measured coefficients, typically by a third. Our checks add no k-points between the lines that a note describes, so a value can occasionally be off by several times what they show, above all where many bands cross near an edge, as in a supercell."}, "notes": ["Each mass is that of one parabolic band with as many electrons and the same conductivity or Seebeck coefficient.", "While one sign of carrier conducts, the coefficient depends on how the relaxation time changes with energy, and not on its length. The second set of values has scattering in proportion to the density of states, which in doped crystals missed measurements by more, nearly always falling short, and sometimes had the wrong sign.", "The highest power factor is sought among the dopings of 10¹⁷ to 10²¹ per cm³ that give the coefficient the carriers' own sign, and leave the Fermi level within 0.5 eV of the gap.", "Doping only moves the Fermi level in the static crystal's bands, which is crude at 10²¹ per cm³. Phonon drag and polarons are left out, and whether the crystal can be so doped or so heated isn't calculated.", "The remaining notes are on the crystal's structure and ground state.", "The gap in r²SCAN is typically 20 to 30% too narrow, by our tests."], "caution": "Some of these results are doubtful; see the notes after them.", "structure": {"cell": {"a": 4.19, "b": 8.306, "c": 9.572, "alpha": 100.17, "beta": 104.66, "gamma": 92.24}, "sites": [["La", "1a", 0, 0, 0], ["La", "1a", 0.0089, 0.4961, 0.9889], ["La", "1a", 0.3453, 0.1878, 0.7309], ["La", "1a", 0.3503, 0.6951, 0.7333], ["As", "1a", 0.6344, 0.9479, 0.3474], ["As", "1a", 0.9014, 0.3907, 0.369], ["O", "1a", 0.4285, 0.4695, 0.8575], ["O", "1a", 0.4327, 0.9724, 0.8719], ["O", "1a", 0.926, 0.2172, 0.8624], ["O", "1a", 0.9342, 0.7253, 0.8667], ["S", "1a", 0.086, 0.1383, 0.3808], ["S", "1a", 0.5248, 0.2996, 0.1539], ["S", "1a", 0.7236, 0.7532, 0.1745], ["S", "1a", 0.7192, 0.423, 0.5729], ["S", "1a", 0.781, 0.8895, 0.5735]], "relaxed_in": "r²SCAN", "starting_structure": "a calculated one from the Materials Project"}, "values": {"net_doping_per_cm3": [1e+18, 1e+19, 1e+20, 1e+21], "seebeck_coefficient_microvolt_per_K": {"300 K": [-666, -468, -270, -85], "600 K": [-723, -525, -326, -128], "900 K": [-750, -552, -353, -152]}, "seebeck_coefficient_with_scattering_by_density_of_states_microvolt_per_K": {"300 K": [-642, -444, -250, -63], "600 K": [-704, -505, -307, -112], "900 K": [-740, -541, -343, -148]}, "seebeck_coefficient_by_axis_microvolt_per_K": {"best conducting": {"300 K": [-665, -467, -269, -72], "600 K": [-710, -512, -312, -109], "900 K": [-732, -534, -335, -131]}, "second": {"300 K": [-621, -423, -232, -196], "600 K": [-825, -627, -427, -212], "900 K": [-827, -629, -429, -217]}, "third": {"300 K": [-733, -535, -341, -40], "600 K": [-678, -480, -282, -95], "900 K": [-718, -520, -322, -131]}}, "conductivity_over_relaxation_time_1e18_per_ohm_m_s": {"300 K": [0.012, 0.12, 1.1, 10], "600 K": [0.0099, 0.099, 0.98, 8.7], "900 K": [0.0083, 0.083, 0.82, 7.4]}, "conductivity_over_relaxation_time_by_axis_1e18_per_ohm_m_s": {"best conducting": {"300 K": [0.03, 0.3, 3.0, 26], "600 K": [0.024, 0.24, 2.4, 20], "900 K": [0.019, 0.19, 1.9, 16]}, "second": {"300 K": [0.0025, 0.025, 0.24, 3.5], "600 K": [0.0038, 0.038, 0.39, 5.1], "900 K": [0.0048, 0.048, 0.49, 5.5]}, "third": {"300 K": [0.0019, 0.019, 0.19, 1.1], "600 K": [0.0014, 0.014, 0.13, 0.91], "900 K": [0.00099, 0.0099, 0.096, 0.74]}}, "undoped_seebeck_coefficient_microvolt_per_K": {"900 K": -128}, "undoped_seebeck_coefficient_with_scattering_by_density_of_states_microvolt_per_K": {"900 K": 176}, "undoped_seebeck_coefficient_by_axis_microvolt_per_K": {"best conducting": {"900 K": -26}, "second": {"900 K": -680}, "third": {"900 K": -258}}, "undoped_conductivity_over_relaxation_time_1e18_per_ohm_m_s": {"900 K": 3e-05}, "undoped_conductivity_over_relaxation_time_by_axis_1e18_per_ohm_m_s": {"best conducting": {"900 K": 7.3e-05}, "second": {"900 K": 1.3e-05}, "third": {"900 K": 3.2e-06}}, "undoped_carriers_of_each_sign_per_cm3": {"900 K": 2000000000000000.0}, "fermi_level_above_the_conduction_band_bottom_eV": {"300 K": [-0.14, -0.08, -0.02, 0.08], "600 K": [-0.33, -0.21, -0.09, 0.06], "900 K": [-0.54, -0.36, -0.18, 0.03]}, "conductivity_mass_in_electron_masses": {"300 K": [2.4, 2.4, 2.5, 2.8], "600 K": [2.9, 2.9, 2.9, 3.2], "900 K": [3.4, 3.4, 3.4, 3.8]}, "seebeck_mass_in_electron_masses": {"300 K": [3.8, 3.8, 3.7, 3.0], "600 K": [3.0, 3.0, 2.9, 2.5], "900 K": [2.4, 2.4, 2.4, 2.1]}, "highest_power_factor_over_relaxation_time_1e10_W_per_m_K2_s": {"300 K": 11, "600 K": 16, "900 K": 18}, "doping_at_that_power_factor_per_cm3": {"300 K": 3e+20, "600 K": 5e+20, "900 K": 7e+20}, "seebeck_coefficient_at_that_power_factor_microvolt_per_K": {"300 K": -170, "600 K": -184, "900 K": -190}, "gap_of_these_bands_eV": 2.03}, "ground_state": {"method": "r²SCAN", "program": "dft", "energy_above_hull_meV_per_atom": 47, "magnetic_order": "none"}, "notes_on_the_results": {"notes": ["The bands have a gap of 2.03 eV, against a gap of 2.04 eV without spin–orbit coupling. r²SCAN puts empty f bands too low and filled ones too high, so these results would be unreliable if the narrow f bands of La lay near a band edge, which this calculation doesn't tell.", "Within 0.3 eV of their bottom, the conduction bands have minima at the zone-boundary point k = (0, 0.5, 0) (one valley), at the zone-boundary point k = (0, 0, 0.5) (one valley, in one spin–orbit branch, 0.02 eV higher), at the zone-boundary point k = (0.5, 0, −0.5) (one valley, in one spin–orbit branch, 0.08 eV higher), at the zone-boundary point k = (0.5, 0, 0) (one valley, in one spin–orbit branch, 0.09 eV higher) and further off at other points. Here k is in the reciprocal axes of the conventional cell. Valleys with a barrier of under 15 meV between them count as one. Where the coupling parts the spins, a valley that is named for a point may lie beside it. Where two bands cross, the interpolation can make the crossing look like a valley.", "The sums count the calculated bands' states within 1.2 eV of the band edges, with BoltzTraP2's limit on the Fermi function's argument (fd._FD_XMAX) set to 60. For the second set, our script finds the mean squared velocity at each energy in bins of 0.005 meV, on up to eight randomly shifted k-meshes.", "BoltzTraP2 interpolated the bands from 836 k-points that symmetry leaves distinct, and misses further points near the edges by about 1 meV. The crystal's lattice planes lie up to 9.1 Å apart, so each k-point near a band edge was put on a line of 16 across the zone, at right angles to those planes. As a check, the sums were repeated with lines of half as many, and with a Fourier series that is smoother from one line to the next, each time with other random shifts. That changes the given tables of Seebeck coefficients and conductivities by 1% or less, with a coefficient's size taken as at least 86 μV/K and at most 500.", "The undoped values hang on the gap, and the coefficient above all on the assumption that electrons and holes have the same relaxation time. At 900 K the two sets disagree even in its sign, so the bands alone don't settle it. At 900 K they hold only for a perfect crystal, since a real one's defects can outnumber so few carriers. At 300 and 600 K so few carriers cross the gap that they aren't given.", "The values without an axis are for grains of all orientations side by side. In so low a symmetry the axes are the conductivity's principal ones, which are found anew at each doping and temperature. It can conduct under 5% as well along the third as it does at best, so the coefficient there is of little use.", "The remaining notes are on the crystal's structure and ground state.", "The crystal's relaxation moved far from the starting structure."]}, "run_times": {"this_property": ["r²SCAN+SOC single point with band energies, 3 runs (15 atoms, 30 k-points): from 53 s (bands at 74 k-points) to 95 s (bands at 142 k-points) on 16 vCPUs (AMD EPYC), summing to 3.9 min.", "r²SCAN+SOC single point with band energies, 3 runs (15 atoms, 30 k-points): from 3.9 min to 7.0 min (both of those: bands at 174 k-points) on 16 vCPUs (Intel Xeon), summing to 15 min.", "BoltzTraP2, band interpolation and Boltzmann transport, 3 runs (15 atoms, 20 bands): from 24 s (420 irreducible k-points) to 36 s (836 irreducible k-points) on 4 vCPUs (AMD EPYC), summing to 90 s.", "BoltzTraP2, band interpolation and search for valleys (15 atoms, 20 bands, 319 irreducible k-points): 3 s on 4 vCPUs (AMD EPYC).", "Together these used 5.2 vCPU-hours."]}}